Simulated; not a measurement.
{"formula": "Ca3Pd7In2", "space_group": "R-3m", "property": "relaxed structure and formation energy", "method": {"name": "r²SCAN", "program": "dft", "known_error": "On alloys and other crystals with few anions or none in our tests, it missed measured formation enthalpies by 0.05 eV per atom and volumes by 1.5% on average. Its competing phases and elements may have used any of our builds. Put on one zero, their energies agreed within 0.13 meV per atom in nine of ten, but about one magnetic run in fifty ended in another state."}, "notes": ["A learned potential took the relaxation's first steps, and DFT finished it. No distortion of lower symmetry was looked for, except any that an order of spins or orbitals brings, so the crystal may be unstable against one.", "The hull is built from a list of measured and predicted phases of these elements, in the same method. Most of those were relaxed by a learned potential and then loosely by DFT, which in a few left the potential's cell as it was.", "In our tests the cohesive energies of 22 transition metals missed by 0.4 eV per atom on average, and a compound carries its elements' errors in proportion.", "The states at the Fermi level are averaged over about 0.1 eV.", "A label such as Ca1 counts that element's sites, in the structure's order.", "The formation energy is relative to fcc Ca, fcc Pd (ferromagnetic in r²SCAN, unlike the real metal; the moments lower that metal by about 10 meV per Pd atom) and tetragonal In.", "Our list of phases has no other structure of this formula, so none was compared."], "values": {"formation_energy_eV_per_atom": -0.67, "energy_above_hull_meV_per_atom": 46, "cohesive_energy_eV_per_atom": 3.98, "band_gap_eV": 0.0, "states_at_fermi_level_per_eV_per_atom": 0.4, "unenhanced_sommerfeld_coefficient_mJ_per_K2_per_mol_of_atoms": 0.95, "density_g_per_cm3": 7.72, "volume_Å3_per_atom": 19.62, "magnetic_order": "none", "dimensions_of_bonding": 3, "is_polar": false, "nearest_neighbours_Å": {"Pd–Pd": 2.69, "Pd–In": 2.7, "Ca–Pd": 3.17, "Ca–In": 3.25}, "neighbours": {"Ca1": "6 In at 3.25 Å, 12 Pd at 3.54 Å and 2 Ca at 3.61 Å", "Ca2": "12 Pd (6 at 3.17, 3 at 3.26 and 3 at 3.32 Å) and 4 Ca (3 at 3.53 and 1 at 3.61 Å)", "Pd1": "6 Pd at 2.69 Å and 6 Ca at 3.32 Å [icosahedron]", "Pd2": "5 Pd (1 at 2.69, 2 at 2.80 and 2 at 2.83 Å), 2 In at 2.70 Å and 5 Ca (2 at 3.17, 1 at 3.26 and 2 at 3.54 Å) [icosahedron]", "In": "6 Pd at 2.70 Å, 3 Ca at 3.25 Å and 3 In at 3.25 Å"}, "lowest_mixture_of_other_formulas": [{"formula": "CaPd2", "space_group": "Fd-3m", "share_of_atoms": 0.5, "formation_energy_eV_per_atom": -0.716, "structure_is_from": "the Materials Project"}, {"formula": "CaPd3In2", "space_group": "P6mm", "share_of_atoms": 0.5, "formation_energy_eV_per_atom": -0.715, "structure_is_from": "our own calculations"}], "energy_above_that_mixture_meV_per_atom": 46}, "structure": {"cell": {"a": 5.624, "c": 25.78}, "sites": [["Ca", "3a", 0, 0, 0], ["Ca", "6c", 0, 0, 0.14], ["Pd", "3b", 0, 0, 0.5], ["Pd", "18h", 0.1658, 0.8342, 0.2497], ["In", "6c", 0, 0, 0.3335]], "relaxed_in": "r²SCAN", "before_relaxation": {"source": "a calculated one from the Alexandria database", "space_group": "R-3m", "cell": {"a": 5.673, "c": 26.009}, "sites": [["Ca", "3a", 0, 0, 0], ["Ca", "6c", 0, 0, 0.1399], ["Pd", "3b", 0, 0, 0.5], ["Pd", "18h", 0.1655, 0.8345, 0.2497], ["In", "6c", 0, 0, 0.3336]]}}, "notes_on_the_results": {"notes": ["No lower state came from starting with parallel spins."]}, "run_times": {"relaxation_and_ground_state": ["The learned potential PET-MAD, first guess at the structure, which DFT may not use (12 atoms): 10 s on 4 vCPUs (AMD EPYC).", "r²SCAN single point, 5 runs (12 atoms): from 11 s (196 k-points, light settings) to 21 s (196 k-points, spin-polarised, light settings) on 4 vCPUs (AMD EPYC), summing to 83 s.", "r²SCAN relaxation, 2 runs (12 atoms): 9 s (392 k-points, 3 steps) and 10 s (196 k-points, 5 steps) on 16 vCPUs (AMD EPYC).", "r²SCAN single point with band energies (12 atoms, 196 k-points, bands at 98 k-points): 11 s on 16 vCPUs (AMD EPYC).", "Together these used 14 vCPU-minutes."]}}